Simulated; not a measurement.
{"film": "amorphous Ga–Zn oxide (Ga:Zn = 1:1)", "defect": "one added H", "series": "Added H atoms in amorphous Ga–Zn oxide (Ga:Zn = 1:1), from site to site", "method": "Plane-wave PAW DFT in our DFT code, at the one k-point (¼, ¼, ¼) and at the film's own fixed lattice. r²SCAN found the structures, with the middle of a smooth cutoff at 330 eV in the searches and then at 540 eV. HSE06, DD-PBE0 and HISS are single points at those structures, at 510 eV. DD-PBE0 has 1/ε∞ = 0.306 of exact exchange, by the film's calculated ε∞, and HISS is a double range-separated hybrid. An even number of electrons was relaxed without spin, and then tested for a lower magnetic state in r²SCAN, but in the hybrids only at saddles with a narrow gap. \"HSE06, relaxed\" is no single point, but has each structure converged again in HSE06. At each charge DFT relaxed starting structures about the site, and for a full shell that stayed there a learned potential proposed more. The lowest form at the site was taken, which needn't be the lowest in the cell. Where hops were searched, it then settled, step by step, into any lower minimum that it reaches with its electrons kept, either over less than 0.2 eV or, if that minimum is no hop away, by a way no higher than its lowest hop. Values are for the settled form unless they say otherwise. H was searched throughout one sphere, of radius 3.5 Å about an O, so its forms lie at different places. At +1 it's a hydroxyl. At −1 it was searched as H⁻ on metal, and separately as a hydroxyl beside two electrons that metals trap within 4.2 Å of the H, and a level takes the lower of those in each method unless it says otherwise. That second search mostly began by drawing two metals together as the O between them made way. It had no learned potential, hops or settling, so how fast its form arises is unknown, and charge 0 wasn't started from it. A formation energy has the Fermi level at the conduction edge, counts O from ½O₂ and H from ½H₂ at rest, and has Kumagai and Oba's correction for a charge's images. A level (q/q′) is the Fermi level at which those charges tie. Levels are counted from the same method's conduction edge in the perfect cell, with its atoms at rest, so a negative one is in the gap and a positive one in the band. That edge is at Γ, from a 2×2×2 mesh. Electrons that spread over more than a quarter of the atoms are the band's, and give no value. Atoms' shares and charges, lengths and harmonic wavenumbers are r²SCAN's. A free energy adds the ideal gas and three modes for each atom that comes or goes, and no other change in the film's vibrations or edges. To see whether the glass itself had relaxed, each full shell's form was undone, with any missing O put back in the best of up to 25 holes. A form one hop away wasn't, and may include such a gain. It's the end of one of the lowest few hops, and others may end lower. In, Ga and Zn count as bonded to O within 2.65, 2.35 and 2.5 Å, and to H within 2.45, 2.2 and 2.25. A bond to O is broken or made if it passes that by 0.15 Å on both sides. Coordinates are in Å from the O, the vacant site, the H or the middle of two H.", "film's_making": "The film is modelled by 8 cubic, periodic and stoichiometric cells of 162 atoms, with no surface and no hydrogen of their own. A learned potential cooled each from a melt, at 10 K/ps from 1,900 to 700 K, at no pressure. r²SCAN relaxed the cells to zero pressure, though a cube keeps a shear stress of about 1 GPa, and aged them: it put a vacancy (neutral, and +2) or a proton at each O, or a hydride beside each metal atom, relaxed, undid that and relaxed again, and kept any form that was over 0.04 eV lower with no O–O or metal–metal bond. A wider search can still find lower ones. A sputtered or ALD film isn't made so, and its structure may differ.", "known_errors": "At 34 sites r²SCAN's search was repeated with twice the effort and another seed. Of their 60 forms, 49 kept their energy within 0.05 eV. Seven came out lower, by up to 0.4 eV (about 30% of r²SCAN's gap), and four higher, by up to 0.75. Forms in five compositions were relaxed again in cells eight times as large, in r²SCAN at the lower cutoff and with no new search. Some bare vacancies then gave their electrons to the band, and fell by 0.4 to 1.5 eV (30% of r²SCAN's gap or more), so the small cell can hold forms that a film wouldn't. They were all three neutral ones whose filled level lay within 0.3 eV of the conduction edge, three of 13 from there to 0.7, and seven of nine at +1 within 0.6, but none of 13 deeper forms. With electrons kept at the defect, 39 levels moved by 0.05 eV (root mean square; 4% of that gap), and 81 formation energies by 0.06, but 20 others, in which more than five atoms move over 0.5 Å, by 0.18 (15%). At the same structures, 16 r²SCAN levels differed in VASP by 0.04 eV, and 40 formation energies by 0.07 (root mean squares; 3 and 5% of the gap). From each method's conduction edge, 29 levels lay on average 0.57 eV higher in r²SCAN than in the RPA with G₀W₀'s edge, and 0.40 higher in HSE06 (19 and 14% of G₀W₀'s gap). DD-PBE0's and HISS's differed from the RPA's by 2 and 5% of it (root mean squares), though their gaps are 17% wider. Those tests were made before the hydroxyl was searched at −1. With about twice the starts its energy stayed within 0.05 eV at 17 of 24 sites, fell at six, by up to 0.3 eV (about 25% of r²SCAN's gap), and rose at one, by 0.4. A site then also starts from the whole cell's other minima, which lowered about one in eight, by a median of 0.3 eV and up to 1.2. Others may be missed by as much. In cells eight times as large, 20 forms with two electrons trapped beside one H were relaxed again too. Five of the nine whose filled level lay over r²SCAN's conduction edge or within 0.3 eV of it gave them to the band, but none of 11 deeper ones. With their electrons kept, their levels moved by 0.05 eV (root mean square; 3% of r²SCAN's gap). With the hydroxyl, 13 r²SCAN levels differed in VASP by 0.02 eV (2% of the gap), and 11 lay on average 0.57 eV over the RPA's, HSE06's 0.36 over, DD-PBE0's 0.04 under and HISS's 0.06 over (19, 12, 1 and 2% of G₀W₀'s gap). The correction for images puts its whole charge at the H, which by a model of two point charges lowers its level by about 0.02 eV.", "lab_check": "We found no measured thermodynamic level or formation energy of this defect in an amorphous film, so those and their trends with composition are unchecked. r²SCAN and HSE06 make H a shallow donor in crystalline ZnO, In₂O₃ and β-Ga₂O₃, as H or muonium is observed to be, while DD-PBE0 and HISS put its (+1/−1) level 0.3 eV under β-Ga₂O₃'s conduction edge. In dense amorphous InGaZnO₄ each method makes the lowest H⁺ stabler than the lowest H⁻ up to the conduction edge, in all eight cells, and in HSE06 no neutral atom was stable at any of 58 sites, as measured carriers and muons imply. A hydroxyl beside two trapped electrons, which was searched after that check, is stabler than the cell's lowest H⁺ at the edge in one of them in DD-PBE0 and HISS, and in none in r²SCAN or HSE06. With no bar set, H⁻'s filled level there (at the 50 or so sites where it stood out from the valence band) was on average 27% shallower in HSE06 than a measured state that grows with H but may be OH's, and 3 to 6% deeper in HISS and DD-PBE0. Five of hydrogen's harmonic wavenumbers in crystalline ZnO and In₂O₃ were 5.3% from measured ones in r²SCAN (root mean square, with the stretches' anharmonicity taken out), which just misses our bar of 5%. HSE06's gap of amorphous InGaZnO₄ is 21% under measured ones, and DD-PBE0's and HISS's are 8 to 9% over.", "cell": {"atoms": "Ga36 Zn36 O90", "side_Å": 12.61, "film's_density_g/cm³": 5.17}, "site": "cell 1, site 110, an O that was chosen at random, apart from its cell's others", "cell's_gap_eV": {"r²SCAN": 1.7, "HSE06": 2.92, "DD-PBE0": 4.19, "HISS": 3.87, "HSE06, relaxed": 2.95}, "calculated_static_permittivity_in_the_correction": 10.8, "charges": [{"charge": "+1", "starting_structures": "52, of which 11 went to another place or bonding", "hydrogen_is": "a hydroxyl", "hydrogen": [{"nearest_O_Å": 1.028, "next_O_Å": 1.52, "between_those_O_Å": 2.53, "nearest_O's_metals": "Ga at 1.85 Å (4 O), Ga at 1.88 Å (4 O)", "Bader_charge_e": 0.64}], "from_the_chosen_site_Å": 3.47, "film's_change": {"furthest_move": "O by 0.39 Å"}, "atoms_within_3.5_Å_xyz": "H 0.00 0.00 0.00; O 0.11 -0.43 -0.93; O -0.44 0.46 1.38; Ga -0.92 -2.00 -0.88; Ga 1.75 -0.26 -1.77; Ga -2.23 0.04 1.21; Zn -0.35 2.39 0.91; Zn 0.59 -0.77 2.57; O -2.32 -1.52 0.19; O -0.45 2.62 -1.04; O 1.75 -2.06 1.58; O -3.01 1.24 0.04; O 3.01 0.93 -1.21; O 2.49 -1.93 -1.51", "H's_wavenumbers_cm⁻¹": [2518, 1324, 995], "formation_energy_eV": {"r²SCAN": -0.3, "HSE06": -0.06, "DD-PBE0": 0.45, "HISS": 0.31, "HSE06, relaxed": -0.04}, "of_which_the_images'_correction_in_r²SCAN_eV": 0.15, "to_add_for_a_free_energy_eV": {"for its H, against 0.05 bar of H₂": {"100 °C": 0.42, "250 °C": 0.54}}}, {"charge": "0", "searched_without": "any start from the hydroxyl beside trapped electrons, which with one electron may be a form too, and the lowest", "starting_structures": "2, of which 2 gave electrons to the conduction band", "no_form": "r²SCAN found none here, and the hybrids weren't tried."}, {"charge": "−1", "searched_as": "H⁻ on metal", "starting_structures": "45, of which 15 went to another place or bonding and 3 gave electrons to the conduction band", "hydrogen_is": "H on metal", "hydrogen": [{"nearest_O_Å": 2.565, "its_metals": "Zn at 1.66 Å (3 O), Zn at 1.88 Å (4 O)", "Bader_charge_e": -0.45}], "from_the_chosen_site_Å": 2.5, "film's_change": {"furthest_move": "O by 0.84 Å", "move_over_0.5_Å": "2 O", "bonds_broken": "1 Zn–O", "bonds_made": "1 Ga–O"}, "atoms_within_3.5_Å_xyz": "H 0.00 0.00 0.00; Zn -1.51 0.34 0.60; Zn 0.95 0.55 1.52; Zn -0.69 -0.30 -2.14; O -0.55 1.91 1.62; O 1.17 0.03 -2.29; O 0.27 -1.04 2.38; O -2.38 0.15 -1.20; Zn -0.24 -2.58 1.14; O 1.23 -2.65 -0.14; Zn 1.94 -1.57 -1.66; O 2.75 0.97 0.86; Zn 1.57 1.81 -1.88; O -2.10 -2.36 0.56; O -0.89 -2.25 -2.24; Ga -0.33 3.30 0.42; O -1.72 2.91 -0.74; O -2.83 0.03 2.02", "H's_wavenumbers_cm⁻¹": [1426, 1006, 635], "highest_filled_Kohn–Sham_level_with_over_8%_on_H,_where_near_or_over_the_valence_edge_eV": {"r²SCAN": -1.34, "HSE06": -2.39, "DD-PBE0": -3.6, "HISS": -3.21, "HSE06, relaxed": -2.38}, "formation_energy_eV": {"r²SCAN": 0.65, "HSE06": 0.5, "DD-PBE0": -0.01, "HISS": 0.22, "HSE06, relaxed": 0.49}, "of_which_the_images'_correction_in_r²SCAN_eV": 0.11, "to_add_for_a_free_energy_eV": {"for its H, against 0.05 bar of H₂": {"100 °C": 0.31}}}, {"charge": "−1", "searched_as": "a hydroxyl beside two trapped electrons", "starting_structures": "85, of which 19 went to another place or bonding, 5 gave electrons to the conduction band and 5 trapped their charge elsewhere in the film", "hydrogen_is": "a hydroxyl", "hydrogen": [{"nearest_O_Å": 1.008, "next_O_Å": 1.51, "between_those_O_Å": 2.44, "nearest_O's_metals": "Ga at 1.90 Å (3 O), Zn at 1.96 Å (4 O)", "Bader_charge_e": 0.61}], "trapped_electrons": {"in_a_bond_whose_level_is_mixed_with_r²SCAN's_highest_valence_state,_or_lies_under_it": "Ga with 3 O (and gains 0.65 e), Ga with 3 O (and gains 0.58 e)", "closest_of_those_metals": "Ga–Ga at 2.38 Å, against 3.10 in the perfect film"}, "from_the_chosen_site_Å": 2.95, "film's_change": {"furthest_move": "O by 1.97 Å", "move_over_0.5_Å": "2 O, 1 Zn and 1 Ga", "bonds_broken": "2 Ga–O and 1 Zn–O", "bonds_made": "1 Zn–O"}, "atoms_within_3.5_Å_xyz": "H 0.00 0.00 0.00; O -0.92 -0.22 0.35; O 1.27 -0.39 -0.73; Ga -1.41 -1.34 -1.10; Ga 2.32 0.42 0.53; Zn 0.69 -2.22 0.74; Zn 0.89 0.43 -2.41; Zn -2.16 1.06 1.17; O 1.92 -0.92 1.74; O -0.97 -0.46 -2.69; O -0.13 -2.79 -0.98; O 1.81 1.98 1.45; O -0.61 3.24 -0.11; O -2.89 1.75 -0.59; Zn 1.37 3.14 -0.15; O 1.79 2.21 -1.94", "H's_wavenumbers_cm⁻¹": [2870, 1155, 945], "trapped_electrons'_Kohn–Sham_level_eV": {"HSE06": -2.35, "DD-PBE0": -3.51, "HISS": -3.08, "HSE06, relaxed": -2.33}, "formation_energy_eV": {"r²SCAN": 0.81, "HSE06": 0.57, "DD-PBE0": 0.08, "HISS": 0.32, "HSE06, relaxed": 0.54}, "of_which_the_images'_correction_in_r²SCAN_eV": 0.11, "relaxed_at_+1,_in_r²SCAN_at_the_lower_cutoff": {"over_the_form_given_at_+1_eV": 0.0, "film's_furthest_atom_from_its_first_place_Å": 0.39}}], "level_(+1/−1)_from_the_conduction_edge_eV": {"r²SCAN": 0.47, "HSE06": 0.28, "DD-PBE0": -0.23, "HISS": -0.04, "HSE06, relaxed": 0.26}, "that_level_with_each_form_at_−1_eV": {"searched as H⁻ on metal": {"r²SCAN": 0.47, "HSE06": 0.28, "DD-PBE0": -0.23, "HISS": -0.04, "HSE06, relaxed": 0.26}, "searched as a hydroxyl beside two trapped electrons": {"r²SCAN": 0.55, "HSE06": 0.31, "DD-PBE0": -0.19, "HISS": 0.01, "HSE06, relaxed": 0.29}}, "stable_charge_at_the_conduction_edge,_before_any_hop": {"r²SCAN": "+1", "HSE06": "+1", "DD-PBE0": "−1", "HISS": "−1", "HSE06, relaxed": "+1"}, "those_methods_agree_on_it": false, "notes": ["In the first form at −1, the film doesn't go back once the defect is undone, but in r²SCAN stays 0.18 eV over where it began.", "In the second form at −1, the film doesn't go back once the defect is undone, but in r²SCAN stays 3.49 eV over where it began."], "note_on_the_runs": "A run of rough relaxations has up to four, with the time of all and the steps of the longest.", "run_times": ["rough r²SCAN relaxations of a search, in our DFT code, 55 runs (162 to 163 atoms): 52 to 3,983 s each on 4 vCPUs (AMD EPYC, Intel Xeon).", "relaxations with a learned potential, and not DFT, 2 runs (163 atoms): 4 to 5 s each on one shared H100.", "r²SCAN relaxation and single point, in our DFT code, 6 runs (162 to 163 atoms): 157 to 547 s each on 8 vCPUs (AMD EPYC, Intel Xeon).", "single points in HSE06, DD-PBE0, HISS, with the search for lower states, in our DFT code, 4 runs (162 to 163 atoms): 41 s each on one H100.", "HSE06 relaxation and single point, in our DFT code, 4 runs (162 to 163 atoms): 20 to 27 s each on one H100.", "r²SCAN force constants by finite differences, in our DFT code, 3 runs (163 atoms): 403 to 958 s each on 8 vCPUs (Intel Xeon).", "the molecule H₂ in each method, in our DFT code (2 atoms): 50 s on one H200.", "single points in r²SCAN, HSE06, DD-PBE0, HISS, with the search for lower states, in our DFT code (162 atoms): 133 s on one H100.", "single points in HSE06, with the search for lower states, in our DFT code (162 atoms): 36 s on one H100."]}